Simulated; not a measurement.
{"formula": "Ba2Ag2Al3", "space_group": "C2/m", "property": "relaxed structure and formation energy", "method": {"name": "r²SCAN", "program": "dft", "known_error": "On alloys and other crystals with few anions or none in our tests, it missed measured formation enthalpies by 0.05 eV per atom and volumes by 1.5% on average. Its competing phases and elements may have used any of our builds. Put on one zero, their energies agreed within 0.13 meV per atom in nine of ten, but about one magnetic run in fifty ended in another state."}, "notes": ["A learned potential took the relaxation's first steps, and DFT finished it. No distortion of lower symmetry was looked for, except any that an order of spins or orbitals brings, so the crystal may be unstable against one.", "The hull is built from a list of measured and predicted phases of these elements, in the same method. Most of those were relaxed by a learned potential and then loosely by DFT, which in a few left the potential's cell as it was.", "In our tests the cohesive energies of 22 transition metals missed by 0.4 eV per atom on average, and a compound carries its elements' errors in proportion.", "The states at the Fermi level are averaged over about 0.1 eV.", "A label such as Al1 counts that element's sites, in the structure's order.", "The formation energy is relative to bcc Ba, fcc Ag and fcc Al.", "Our list of phases has no other structure of this formula, so none was compared."], "structure": {"cell": {"a": 12.578, "b": 4.555, "c": 7.192, "beta": 101.11}, "sites": [["Ba", "4i", 0.3203, 0, 0.2713], ["Ag", "4i", 0.4217, 0, 0.8144], ["Al", "2a", 0, 0, 0], ["Al", "4i", 0.0579, 0, 0.3681]], "relaxed_in": "r²SCAN", "before_relaxation": {"source": "a calculated one from the Alexandria database", "space_group": "C2/m", "cell": {"a": 12.538, "b": 4.601, "c": 7.25, "beta": 102.14}, "sites": [["Ba", "4i", 0.3196, 0, 0.272], ["Ag", "4i", 0.42, 0, 0.8118], ["Al", "2a", 0, 0, 0], ["Al", "4i", 0.0575, 0, 0.3696]]}}, "values": {"formation_energy_eV_per_atom": -0.242, "energy_above_hull_meV_per_atom": 59, "cohesive_energy_eV_per_atom": 3.18, "band_gap_eV": 0.0, "states_at_fermi_level_per_eV_per_atom": 0.53, "unenhanced_sommerfeld_coefficient_mJ_per_K2_per_mol_of_atoms": 1.25, "density_g_per_cm3": 4.69, "volume_Å3_per_atom": 28.88, "magnetic_order": "none", "dimensions_of_bonding": 3, "is_polar": false, "nearest_neighbours_Å": {"Al–Al": 2.6, "Ag–Al": 2.67, "Ba–Ag": 3.42}, "neighbours": {"Ba": "5 Ag at 3.42 to 3.87 Å and 8 Al at 3.50 to 4.12 Å", "Ag": "4 Al (2 at 2.67 and 2 at 2.73 Å), 1 Ag at 3.00 Å and 5 Ba at 3.42 to 3.87 Å", "Al1": "2 Al at 2.61 Å, 4 Ag at 2.73 Å and 6 Ba (4 at 3.98 and 2 at 4.12 Å)", "Al2": "2 Al at 2.60 and 2.61 Å, 2 Ag at 2.67 Å and 5 Ba (1 at 3.50, 2 at 3.57 and 2 at 3.71 Å)"}, "lowest_mixture_of_other_formulas": [{"formula": "Ba2Ag5Al5", "space_group": "Amm2", "share_of_atoms": 0.471, "formation_energy_eV_per_atom": -0.306, "structure_is_from": "the Materials Project"}, {"formula": "Ba7Al10", "space_group": "R-3m", "share_of_atoms": 0.395, "formation_energy_eV_per_atom": -0.299, "structure_is_from": "the Materials Project"}, {"formula": "BaAg2", "space_group": "P6/mmm", "share_of_atoms": 0.134, "formation_energy_eV_per_atom": -0.291, "structure_is_from": "the Materials Project"}], "energy_above_that_mixture_meV_per_atom": 59}, "notes_on_the_results": {"notes": ["The BaAg₂ in the mixture lies 7 meV per atom below a measured form, which is in space group Imma (COD 2009180).", "No moments survive from a start with parallel spins."]}, "run_times": {"relaxation_and_ground_state": ["The learned potential PET-MAD, first guess at the structure, which DFT may not use (7 atoms): 14 s on 4 vCPUs (AMD EPYC).", "r²SCAN single point, 3 runs (7 atoms): from 10 s (192 k-points, light settings) to 18 s (192 k-points, spin-polarised, light settings) on 4 vCPUs (AMD EPYC), summing to 41 s.", "r²SCAN single point (7 atoms, 480 k-points): 8 s on 16 vCPUs (AMD EPYC).", "r²SCAN relaxation (7 atoms, 192 k-points, 6 steps): 18 s on 16 vCPUs (AMD EPYC).", "r²SCAN single point with band energies (7 atoms, 240 k-points, bands at 362 k-points): 16 s on 16 vCPUs (AMD EPYC).", "Together these used 15 vCPU-minutes."]}}